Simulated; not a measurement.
{"formula": "Gd(NO3)(OH)2", "space_group": "P2_1", "property": "refractive index and optical absorption", "method": {"name": "r²SCAN+rVV10 by independent particles, moved to HSE06's gap, without excitons, local fields, phonons or spin–orbit coupling", "program": "dft", "known_error": "We have no test on magnets, and in our tests on 54 other crystals with direct gaps over 1.2 eV, it missed the refractive index measured below the gap by 3% on average."}, "notes": ["In a magnet one shift for all transitions is crude, and those within an ion's own shell, which colour many such crystals, are missing. Local fields would lower the index and the absorption most for light polarised perpendicular to its layers. In our tests on four layered semiconductors, that index less the one within the layers was 0.2 to 0.6 too high, so a large birefringence may be half the real one, and a small one many times too small or of the wrong sign. r²SCAN+rVV10 misplaces the f levels of Gd, so the transitions from or to them are unreliable.", "The nitrate ion also absorbs light near 4.1 eV, by an excitation within the ion, which a band gap leaves out (in water at 303 nm: Holliman et al., 2017, Sci. Rep. 7, 11105).", "The remaining notes are on the crystal's structure and ground state.", "The gap in r²SCAN+rVV10 is typically 20 to 30% too narrow, by our tests.", "r²SCAN+rVV10 can choose the wrong magnetic order, or give one to a crystal that really has none."], "structure": {"cell": {"a": 6.245, "b": 3.71, "c": 7.663, "beta": 97}, "sites": [["Gd", "2a", 0.2362, 0, 0.4059], ["N", "2a", 0.28, 0.3772, 0.0686], ["H", "2a", 0.0999, 0.9968, 0.7613], ["H", "2a", 0.3337, 0.4795, 0.6909], ["O", "2a", 0.0229, 0.0049, 0.6437], ["O", "2a", 0.1546, 0.115, 0.0773], ["O", "2a", 0.3138, 0.5116, 0.9296], ["O", "2a", 0.3742, 0.4974, 0.2146], ["O", "2a", 0.3766, 0.4942, 0.574]], "relaxed_in": "r²SCAN+rVV10", "starting_structure": "a measured one from the Crystallography Open Database"}, "values": {"refractive_index_at_long_wavelengths": 1.77, "electronic_permittivity": 3.13, "refractive_index_at_589_nm": 1.79, "refractive_index_at_589_nm_by_polarisation": {"perpendicular to the bc plane": 1.72, "along b": 1.79, "along c": 1.87}, "birefringence_at_long_wavelengths": 0.145, "birefringence_at_589_nm": 0.154, "abbe_number": 46, "onset_of_direct_absorption_at_1_per_μm_eV": 5.61, "onset_above_band_gap_eV": 0.04, "onset_of_direct_absorption_at_10_per_μm_eV": 6.05, "direct_absorption_at_589_nm_per_μm": 0, "efficiency_of_an_ideal_solar_cell_0.5_μm_thick_by_direct_absorption_percent": 0.0}, "ground_state": {"method": "r²SCAN+rVV10", "program": "dft", "energy_above_hull_meV_per_atom": 0, "magnetic_order": "antiferromagnetic"}, "notes_on_the_results": {"notes": ["Every transition is moved up by 1.47 eV, which makes the least direct gap 5.60 eV, as in HSE06. The band gap in HSE06 is 5.57 eV, and without phonons nothing is absorbed between the two.", "The transition across r²SCAN+rVV10's least direct gap is weak: its Kane energy 2|p|²/m is 0.01 eV, as a mean over polarisations. No transition at that point up to 3.0 eV higher has a mean Kane energy of 1 eV.", "The polarisations' onsets lie close together: their spread, from where one reaches 1 per μm to where all do, is 0.03 eV.", "Up to 13 eV, the mean ε₂, smoothed, has peaks of 3.4 at 6.8 eV and 3.7 at 10.5 eV.", "The onsets share the error of HSE06's gap. In our tests on crystals other than halides to which it gave 4 to 6 eV, HSE06 missed 14 measured band gaps by 0.4 eV on average, nearly always too narrow, and 28 edges of absorption by as much, either way."]}, "run_times": {"this_property": ["HSE06 single point with band energies (36 atoms, 16 k-points, bands at 9 k-points, spin-polarised): 3.4 min on 16 vCPUs (AMD EPYC).", "r²SCAN+rVV10 single point with independent-particle optics, 2 runs (36 atoms, 120 k-points, spin-polarised): 2.8 min (1 k-point for the optics, 103 empty bands) and 26 min (135 empty bands) on 16 vCPUs (AMD EPYC).", "Together these used 8.7 vCPU-hours."]}}